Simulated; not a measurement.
{"formula": "MnFe6Al3", "space_group": "P2_1/m", "property": "magnetic moments under pressure", "method": {"name": "r²SCAN, from cells of slightly less and more volume with the shape and atoms relaxed, at 0 K", "program": "dft", "known_error": "In our tests of r²SCAN on three strongly magnetic metals, the net moment's fall with pressure was within 12% of the measured one in two of them, but three times too small in YFe₂, and in 29 crystals whose d ln m/d ln V was 1 or more, another meta-GGA found no magnetic order in half, and typically differed by a factor of two in the rest."}, "notes": ["The remaining notes are on the crystal's structure and ground state.", "r²SCAN puts the magnetic metals Cr, Fe and Co too low in energy beside many of their compounds, so one that has been made can seem unstable, most of all where that element is among its competing phases.", "r²SCAN can give a metal moments that are too large, or that the real one lacks, and can choose the wrong order."], "caution": "The crystal's structure or ground state is in some doubt; see the notes after the results.", "values": {"log_moment_slope_with_log_volume": 0.79, "hydrostatic_bulk_modulus_GPa": 131}, "structure": {"cell": {"a": 6.276, "b": 4.028, "c": 10.891, "beta": 114.41}, "sites": [["Mn", "2e", -0.0262, 0.25, 0.4152], ["Fe", "2e", 0.0843, 0.25, 0.739], ["Fe", "2e", 0.2971, 0.25, 0.3277], ["Fe", "2e", 0.5016, 0.25, 0.9395], ["Fe", "2e", 0.6979, 0.25, 0.5408], ["Fe", "2e", 0.7659, 0.25, 0.8197], ["Fe", "2e", 0.9, 0.25, 0.136], ["Al", "2e", 0.1709, 0.25, 0.0144], ["Al", "2e", 0.3659, 0.25, 0.6135], ["Al", "2e", 0.5789, 0.25, 0.2119]], "relaxed_in": "r²SCAN", "starting_structure": "a calculated one from the Alexandria database"}, "ground_state": {"method": "r²SCAN", "program": "dft", "energy_above_hull_meV_per_atom": 69, "magnetic_order": "ferromagnetic"}, "notes_on_the_results": {"notes": ["With 2% less and more volume (steps of 0.02 in ln V), and the shape and atoms relaxed, in the same magnetic order, the pressure changes by +2.76 and −2.50 GPa, which is a bulk modulus of 131 GPa. Each 1% of volume changes a by 0.33%, b by 0.23% and c by 0.45%, and the angles too.", "The integral of the spin density's size, which is 2.03 μB per atom, changes by −1.59% when squeezed and by +1.56% when stretched, so d ln m/d ln V is 0.79. The net moment changes by −0.270 and +0.274 μB per formula unit.", "The remaining notes are on the crystal's structure and ground state.", "The crystal's relaxation moved far from the starting structure."]}, "run_times": {"this_property": ["r²SCAN relaxation in a fixed cell, 6 runs (20 atoms, 336 k-points, spin-polarised): from 59 s (2 steps) to 87 s (3 steps) on 16 vCPUs, summing to 7.5 min.", "r²SCAN relaxation in a fixed cell, 3 runs (20 atoms, 336 k-points, spin-polarised): from 6 s (3 steps) to 7 s (4 steps) on one H100 GPU, summing to 19 s.", "Together these used 2.0 vCPU-hours and 19 s of an H100."]}}